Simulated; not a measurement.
{"formula": "Ba3Sr3Sb2N2", "space_group": "P6_3/mmc", "property": "lattice thermal conductivity", "of": {"temperature_K": 300}, "method": {"name": "the phonons' Boltzmann equation by relaxation times, with three-phonon and isotope scattering, and wave-like tunnelling between branches, on forces from r²SCAN+rVV10", "program": "The DFT code and phono3py 4.13, with our own scripts for the force constants", "known_error": "In our tests near 300 K, some in PBEsol, crystals that were too anharmonic for this method or had imaginary modes came out at 0.3 to 4 times the measured value."}, "notes": ["Ba and Sr are ordered here on sites with like surroundings, over which a real sample may mix them at random. The conductivity is the ordered model's. Scattering by disorder is left out, so the disordered alloy's may be several times lower, above all where it mixes unlike masses.", "The values leave out spin–orbit coupling.", "The remaining notes are on the crystal's structure and ground state.", "Without spin–orbit coupling, a narrow gap in r²SCAN+rVV10 of a compound of Sb, Te, Hg or Tl can be too wide as well as too narrow."], "caution": "Some of these results are doubtful; see the notes after them.", "values": {"conductivity_W_per_m_K": null}, "structure": {"cell": {"a": 7.428, "c": 12.553}, "sites": [["Ba", "6h", 0.8277, 0.6554, 0.25], ["Sr", "6g", 0.5, 0, 0], ["Sb", "2a", 0, 0, 0], ["Sb", "2c", "1/3", "2/3", 0.25], ["N", "4f", "1/3", "2/3", 0.6147]], "relaxed_in": "r²SCAN+rVV10", "starting_structure": "a calculated one from the Materials Project"}, "ground_state": {"method": "r²SCAN+rVV10", "program": "dft", "energy_above_hull_meV_per_atom": 12, "magnetic_order": "none"}, "notes_on_the_results": {"notes": ["The conductivity isn't settled, since the fitted force constants give imaginary phonons, among them one of 11i cm⁻¹ at Γ, with 73% of its kinetic energy on Sr and 26% on Ba, so the crystal may be unstable at 0 K in this method, though the error from the fit or the k-points can be as large in a soft mode.", "With the imaginary modes simply left out, phono3py gives 0.77 W/(m K) at 300 K, as a mean over directions, with principal values from 0.69 to 0.91. That is by relaxation times and tunnelling, and without four-phonon scattering. It may be far off, and counts as no value. In our test in DFT, five real crystals with modes of up to 110i cm⁻¹ came out at 0.3 to 1.9 times their measured conductivities.", "Its harmonic spectrum, by frozen waves, leaves it unsettled whether any mode is imaginary. The lowest came out at 7i cm⁻¹ at Γ."]}, "run_times": {"this_property": ["Drawing of randomly displaced supercells: 2 s on 4 vCPUs (AMD EPYC).", "r²SCAN+rVV10 single point, 54 runs: from 19 s (60 atoms, 6 k-points) to 1.9 min (80 atoms, 2×2×2 k-mesh) on 16 vCPUs, summing to 35 min.", "r²SCAN DFPT permittivity and Born charges with their ground state (20 atoms, 75 k-points, further k-points of its own for the field's response): 2.6 min on 16 vCPUs (AMD EPYC).", "phono3py, harmonic phonons, after a fit of force constants to given forces (20 atoms, 405 q-points): 42 s on 16 vCPUs (Intel Xeon).", "phono3py, phonon Boltzmann transport by relaxation times with three-phonon scattering, after a fit of force constants to given forces (20 atoms, 405 q-points): 1.9 min on 16 vCPUs (Intel Xeon).", "Together these used 11 vCPU-hours."]}}